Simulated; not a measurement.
{"material": "amorphous Zr₄₀Hf₃₉Al₂₁ oxynitride with 7% N", "nominal_atomic_percent": {"Al": 7.42, "Hf": 13.78, "N": 4.53, "O": 60.15, "Zr": 14.13}, "how_its_cells_were_made": "The learned potential PET-MAD-S 1.6 cooled 6 melts of about 100 atoms (starting temperature 4100 to 4500 K) at 91 to 99 K/ps, with its pressure corrected to DFT's, to 45% of their starting temperature, and then to 300 K in a few ps. VASP, in r²SCAN+rVV10 without spin, then relaxed each glass's atoms and volume at 0 K. Springs kept the hot anions from pairing. So fast a quench leaves more disorder than a real glass has, and the composition may really crystallise or unmix.", "cell": "Number 3 of 6. One cell's values scatter about the glass's.", "atoms_in_the_cell": {"Al": 7, "Hf": 14, "N": 5, "O": 59, "Zr": 14}, "structure": {"method": "A learned potential's quench, last relaxed in r²SCAN+rVV10 by our DFT code.", "cubic_cell_side_angstrom": 10.535, "positions_angstrom": {"Al": [[4.0, 8.81, 2.89], [9.4, 6.19, 6.46], [7.31, 5.26, 4.35], [9.87, 8.95, 0.04], [2.7, 0.24, 1.44], [3.09, 2.1, 9.98], [6.46, 3.22, 6.7]], "Hf": [[4.84, 10.29, 8.97], [0.79, 0.76, 8.09], [5.3, 0.67, 4.33], [9.93, 3.12, 5.01], [5.48, 4.04, 9.56], [10.13, 1.5, 0.52], [8.1, 3.87, 1.72], [5.39, 1.57, 1.19], [7.22, 7.65, 8.26], [7.01, 8.17, 4.99], [3.48, 2.37, 6.42], [1.6, 3.62, 1.68], [9.48, 7.32, 3.16], [10.47, 9.01, 6.01]], "N": [[8.55, 6.64, 4.87], [5.88, 6.62, 4.37], [2.99, 6.09, 8.32], [1.48, 9.5, 7.39], [7.16, 10.34, 4.89]], "O": [[9.77, 0.16, 6.96], [5.87, 7.8, 6.7], [1.16, 1.03, 2.07], [4.15, 4.77, 4.64], [4.31, 0.08, 2.42], [4.71, 3.79, 7.32], [8.37, 8.61, 6.73], [10.17, 3.45, 1.4], [3.36, 1.57, 4.53], [8.4, 4.55, 10.22], [0.34, 7.16, 6.68], [9.73, 2.07, 9.03], [8.24, 7.97, 10.18], [6.11, 10.49, 0.31], [4.89, 1.86, 9.57], [1.37, 2.46, 10.45], [3.73, 8.63, 8.3], [8.65, 3.99, 3.85], [0.74, 6.53, 3.6], [1.11, 3.49, 3.82], [3.43, 3.9, 9.85], [5.79, 5.95, 8.49], [5.1, 5.58, 0.52], [3.14, 0.22, 10.24], [0.17, 4.87, 8.96], [2.55, 7.6, 10.48], [6.98, 3.28, 8.4], [6.74, 4.73, 5.93], [1.14, 1.72, 6.06], [2.24, 4.16, 6.33], [10.49, 7.68, 9.41], [4.07, 0.34, 7.06], [8.52, 1.82, 1.73], [9.83, 1.26, 4.17], [9.79, 9.18, 4.07], [0.24, 10.36, 9.9], [4.62, 9.28, 4.56], [8.45, 6.1, 7.95], [2.4, 9.14, 2.08], [5.17, 7.94, 1.78], [7.62, 8.59, 2.87], [3.32, 7.19, 3.33], [3.43, 2.21, 1.35], [6.51, 4.59, 2.86], [8.27, 2.46, 6.43], [6.38, 3.21, 0.67], [2.86, 5.05, 2.45], [3.15, 7.03, 5.89], [1.06, 5.46, 0.81], [9.91, 4.49, 6.48], [5.78, 8.35, 9.66], [8.76, 5.92, 1.83], [8.92, 10.05, 1.13], [6.48, 1.36, 2.9], [10.47, 7.86, 1.36], [1.76, 9.64, 4.91], [6.69, 10.24, 8.14], [2.43, 2.12, 8.21], [5.63, 1.95, 5.86]], "Zr": [[2.29, 5.42, 4.62], [1.42, 0.93, 4.2], [4.95, 5.9, 6.31], [4.88, 5.82, 2.72], [8.95, 3.8, 8.32], [9.83, 6.01, 10.52], [1.87, 7.1, 1.84], [7.8, 0.43, 6.7], [2.03, 4.38, 8.4], [6.86, 8.77, 0.93], [8.42, 0.22, 3.12], [3.34, 9.07, 6.26], [4.31, 6.93, 9.76], [1.69, 7.7, 8.48]]}}, "density": {"method": "The volume that VASP's r²SCAN+rVV10 gave after the learned potential's quench.", "known_error": "It was 4% from the measured density (root mean square) in 45 oxide glasses and dense films.", "g_per_cm3": 7.07}, "thermal_conductivity": {"method": "Calculated by the harmonic theory of Allen and Feldman, in r²SCAN+rVV10 without spin, by our plane-wave PAW DFT code. That relaxed the cell's atoms again at its volume, to 0.003 eV/Å, and found its force constants by perturbation theory, at 500 eV and Γ. They were interpolated to 4×4×4 wavevectors, with the long-ranged forces of the Born charges. A mode's diffusivity sums its couplings to the others by the heat flux, and we gave that sum's delta function a Gaussian's standard deviation of 1.2 meV, which is four spacings of the lower half of the modes. The modes have Bose–Einstein statistics, and the structure is frozen at every temperature. Anharmonicity, the long free paths of sound waves, any electrons' heat and a film's interfaces are left out.", "known_error": "It usually reads low, and it failed its check on films. For about 55 bulk oxide glasses at room temperature, it gave a median 0.8 of the measured value, and 0.65 to 1.1 for eight in ten. About a quarter of those were measured as diffusivities, which we multiplied by our own heat capacities. For 19 oxide and nitride films the median was 0.8 too, but that range was 0.5 to 1.6, and it predicted the changes between one laboratory's films no better than assuming none. In–Zn and In–Ga–Zn oxides read 0.45 to 0.75, and no oxide of Hf or Zr could be checked. Other temperatures are nearly unchecked, and the cold values can be much lower still, as Si₃N₄'s was at 100 K.", "cautions": ["Some of these results are doubtful; see the notes after them."], "at_300_k_w_per_m_k": 0.98, "along_x_y_and_z_at_300_k_w_per_m_k": [0.98, 0.979, 0.982], "by_temperature_w_per_m_k": {"100 K": 0.451, "150 K": 0.645, "200 K": 0.794, "250 K": 0.902, "300 K": 0.98, "400 K": 1.08, "500 K": 1.13, "600 K": 1.17}, "notes_on_the_results": {"cautions": ["In this cell, some interpolated modes away from Γ are imaginary, and are left out."]}}, "dielectric_response": {"method": "Perturbation theory in r²SCAN+rVV10 by our DFT code, on a shifted 2×2×2 mesh, with the ions' part from the harmonic modes at Γ. One soft mode can dominate that part in a cell.", "known_error": "These weren't themselves checked against measurements. In 356 oxide cells both constants were a median 2% above those of a method in VASP, whose static constant erred by about 25% against measured oxides. That one was 1.6 to 1.8 times too high for five of nine films with much La or Zr, and only 0.4 to 0.6 of the four highest measured constants, those of Nb₂O₅, SrTa₂O₆, LaLuO₃ and a bismuth borate.", "electronic_dielectric_constant": 4.62, "static_dielectric_constant": 22.8, "mean_born_charges_e": {"Al": 2.95, "Hf": 5.04, "N": -3.08, "O": -2.48, "Zr": 5.03}}, "run_times": ["r²SCAN+rVV10 relaxation, perturbation theory with a field and Allen–Feldman sums in our DFT code (99 atoms): 492 s on 16 vCPUs (AMD EPYC)."]}